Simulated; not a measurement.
{"material": "BaTiO₃/NaTa₀.₇₅Nb₀.₂₅O₃ on GdScO₃(001)", "family": "junctions of perovskite oxides", "design": {"substrate": "GdScO3", "face": "001", "first": "BaTiO3", "second": "NaTa0.75Nb0.25O3"}, "junction": "BaTiO₃/NaTa₀.₇₅Nb₀.₂₅O₃ on GdScO₃(001)", "structure": "perovskite", "substrate": "GdScO₃", "face": "(001)", "method": {"program": "dft", "version": "0.2.0 for most permittivities and relaxations of superlattices", "settings": "PAW at 520 eV. Each layer is relaxed in r²SCAN as a strained bulk crystal. Its band edges are those of a dielectric-dependent hybrid, which is PBE0 with its share of exact exchange set once to the inverse of the layer's electronic permittivity in r²SCAN. r²SCAN adds the shifts from a finer k-mesh and from spin–orbit coupling. The potentials at the atoms of an r²SCAN superlattice line up the two layers, whose middles are held while the interfaces relax, and the barriers are the mean of its two interfaces'."}, "check_against_measurements": {"summary": "The barrier for holes was compared with five measured junctions (Schafranek et al., 2011; Treske et al., 2015; Baniecki et al., 2017; Kim et al., 2019; Hoffmann et al., 2026), which are too few for a verdict. Two of the five are photoemission values that their authors think 0.3 and 0.4 eV too small, and two more junctions were left out since laboratories disagree. Its mean error was 0.58 eV in a value, more than the measured values' mean size of 0.34 eV, and 0.43 eV in a change between two junctions, which beats predicting no change (0.73 eV) only through one of the five. Two barriers calculated as 1.1 eV were measured as 0.16 and 0.30 eV, and one calculated as −0.54 eV as 0.15 eV. HSE06, which hadn't been chosen beforehand, did better on the same five, with 0.37 eV in a value and 0.16 eV in a change. The barrier for electrons did worse than predicting no change, with a mean error of 1.2 eV on six junctions, whose values were derived from valence offsets and gaps, or from tunnelling fits that their authors call underestimates (Kim et al., 2017 and 2019; Cho et al., 2021). Alloys and the gaps are unchecked.", "properties": {"barrier for holes": {"bar": "missed, with too few cases, an error in a change of 0.43 eV, against a bar of 0.35 and 0.73 for predicting no change, and an error in a value of 0.58 eV, against a bar of 0.17", "least_change_taken_as_resolved": "0.75 eV"}}, "failed": {"barrier for electrons": "an error in a change of 0.83 eV, against a bar of 0.13 and 0.27 for predicting no change"}}, "warnings": "An alloy is one small ordered cell, the interfaces are undoped, and the atoms don't vibrate. Whether a layer could be grown, or would relax its strain, separate or take another structure, is untested. Each bulk layer keeps a centre of inversion, so a ferroelectric is calculated unpolarised. The superlattice's free planes can polarise. In five junctions with a titanate, barring their moves in the plane changed the r²SCAN line-up by up to 0.05 eV. Relaxed in the DFT code's r²SCAN, eleven alloys' lattice constants lay from 0.1% below to 0.8% above the interpolated ones, so an alloy's strains can be out by that much. Two B cations in equal amounts are in rock-salt order, whose gap may be far from a random alloy's. The layers share an AO plane at one interface and a BO₂ plane at the other, and the barriers are the mean of the two. Those planes leave no charge even where the cations' valences differ, so any electron gas is left out.", "definitions": "The barrier for electrons is the second layer's conduction edge less the first's, and that for holes is the first's valence edge less the second's. Of the four methods, the last is the result, and the only one that the check against measurements speaks of. The substrate only sets the lattice in the plane. Strain is positive under tension, against a lattice that in an alloy is interpolated linearly between calculated ones.", "barriers_from_the_first_layer_into_the_second_eV": {"r²SCAN": {"electrons": 0.12, "holes": 0.241}, "HSE06": {"electrons": 0.036, "holes": 0.203}, "dielectric-dependent hybrid": {"electrons": 0.174, "holes": 0.409}, "that hybrid with spin–orbit coupling": {"electrons": 0.159, "holes": 0.416}}, "calculated_alignment": "straddling (type I)", "layers": [{"material": "BaTiO₃", "is_an_ordered_model_of_an_alloy": false, "strains_along_the_cell_vectors_in_the_plane_percent": [-0.85, -0.85], "principal_strains_in_the_plane_percent": [-0.85, -0.85], "strain_along_the_growth_percent": 0.62, "mean_bonds_A": {"Ti–O": 1.99}, "mean_B_O_B_angles_degrees": {"in the plane": 180.0, "across the plane": 180.0}, "electronic_permittivity_r2scan": 6.03, "share_of_exact_exchange": 0.166, "orbitals_of_the_edges_r2scan": {"valence": {"O 2p": 1.0}, "conduction": {"Ti 3d": 1.0}}, "gap_eV": {"r²SCAN": 2.168, "HSE06": 3.224, "dielectric-dependent hybrid": 3.211, "that hybrid with spin–orbit coupling": 3.199}, "structure_before_relaxing_A": {"symbols": ["O", "O", "O", "O", "O", "O", "O", "O", "O", "O", "O", "O", "Ti", "Ti", "Ti", "Ti", "Ba", "Ba", "Ba", "Ba"], "cell": [[5.601, 0.0, 0.0], [0.0, 5.601, 0.0], [0.0, 0.0, 8.029004]], "positions": [[1.260225, 1.540275, -0.200748], [4.060725, 1.260225, 0.200748], [1.540275, 4.340775, -0.200748], [4.340775, 4.060725, 0.200748], [0.280019, 0.0, 2.007251], [2.520481, 2.8005, 2.007251], [1.260225, 1.540275, 4.215249], [4.060725, 1.260225, 3.813754], [1.540275, 4.340775, 4.215249], [4.340775, 4.060725, 3.813754], [-0.280019, 0.0, 6.021753], [3.080519, 2.8005, 6.021753], [0.0, 0.0, 0.0], [2.8005, 2.8005, 0.0], [0.0, 0.0, 4.014502], [2.8005, 2.8005, 4.014502], [2.8005, 0.0, 2.007251], [0.0, 2.8005, 2.007251], [2.8005, 0.0, 6.021753], [0.0, 2.8005, 6.021753]]}, "structure_after_relaxing_A": {"symbols": ["O", "O", "O", "O", "O", "O", "O", "O", "O", "O", "O", "O", "Ti", "Ti", "Ti", "Ti", "Ba", "Ba", "Ba", "Ba"], "cell": [[5.601, 0.0, 0.0], [0.0, 5.601, 0.0], [0.0, 0.0, 8.037874]], "positions": [[1.400261, 1.400269, 8.037843], [4.200761, 1.400231, 3.1e-05], [1.400239, 4.200769, 8.037843], [4.200739, 4.200731, 3.1e-05], [1e-06, 5.3e-05, 2.009469], [2.800499, 2.800553, 2.009469], [1.400261, 1.400269, 4.018968], [4.200761, 1.400231, 4.018906], [1.400239, 4.200769, 4.018968], [4.200739, 4.200731, 4.018906], [5.600999, -5.3e-05, 6.028406], [2.800501, 2.800447, 6.028406], [0.0, 0.0, 0.0], [2.8005, 2.8005, 0.0], [0.0, 0.0, 4.018937], [2.8005, 2.8005, 4.018937], [2.800479, 2.8e-05, 2.009469], [2.1e-05, 2.800528, 2.009469], [2.800521, -2.8e-05, 6.028406], [-2.1e-05, 2.800472, 6.028406]]}}, {"material": "NaTa₀.₇₅Nb₀.₂₅O₃", "is_an_ordered_model_of_an_alloy": true, "strains_along_the_cell_vectors_in_the_plane_percent": [2.0, 2.0], "principal_strains_in_the_plane_percent": [2.0, 2.0], "strain_along_the_growth_percent": -0.45, "mean_bonds_A": {"Ta–O": 1.992, "Nb–O": 1.994}, "mean_B_O_B_angles_degrees": {"in the plane": 163.2, "across the plane": 156.9}, "electronic_permittivity_r2scan": 4.96, "share_of_exact_exchange": 0.202, "orbitals_of_the_edges_r2scan": {"valence": {"O 2p": 0.998}, "conduction": {"O 2p": 0.019, "Ta 5d": 0.407, "Nb 4d": 0.57}}, "gap_eV": {"r²SCAN": 2.529, "HSE06": 3.462, "dielectric-dependent hybrid": 3.795, "that hybrid with spin–orbit coupling": 3.773}, "structure_before_relaxing_A": {"symbols": ["O", "O", "O", "O", "O", "O", "O", "O", "O", "O", "O", "O", "Ta", "Ta", "Ta", "Nb", "Na", "Na", "Na", "Na"], "cell": [[5.601, 0.0, 0.0], [0.0, 5.601, 0.0], [0.0, 0.0, 7.673138]], "positions": [[1.260225, 1.540275, -0.191839], [4.060725, 1.260225, 0.191839], [1.540275, 4.340775, -0.191839], [4.340775, 4.060725, 0.191839], [0.280034, 0.0, 1.918284], [2.520466, 2.8005, 1.918284], [1.260225, 1.540275, 4.028408], [4.060725, 1.260225, 3.644729], [1.540275, 4.340775, 4.028408], [4.340775, 4.060725, 3.644729], [-0.280034, 0.0, 5.754853], [3.080534, 2.8005, 5.754853], [0.0, 0.0, 0.0], [2.8005, 2.8005, 0.0], [0.0, 0.0, 3.836569], [2.8005, 2.8005, 3.836569], [2.8005, 0.0, 1.918284], [0.0, 2.8005, 1.918284], [2.8005, 0.0, 5.754853], [0.0, 2.8005, 5.754853]]}, "structure_after_relaxing_A": {"symbols": ["O", "O", "O", "O", "O", "O", "O", "O", "O", "O", "O", "O", "Ta", "Ta", "Ta", "Nb", "Na", "Na", "Na", "Na"], "cell": [[5.601, 0.0, 0.0], [0.0, 5.601, 0.0], [-0.000769, -0.001271, 7.730215]], "positions": [[1.333969, 1.46408, 7.453823], [4.134648, 1.335217, 0.276321], [1.465583, 4.264511, 7.453894], [4.266262, 4.135648, 0.276392], [0.394374, 0.028323, 1.932031], [2.406135, 2.828937, 1.932668], [1.325132, 1.470251, 4.141503], [4.129229, 1.32622, 3.588697], [1.471002, 4.273508, 4.141518], [4.275099, 4.129477, 3.588712], [5.205857, -0.029595, 5.798183], [3.194097, 2.770792, 5.797547], [-0.0, 0.0, 0.0], [2.8005, 2.8005, 0.0], [-0.000384, -0.000636, 3.865107], [2.800116, 2.799864, 3.865107], [2.841394, -0.05634, 1.936984], [-0.043898, 2.744924, 1.937239], [2.758837, 0.055068, 5.79323], [0.043129, 2.854805, 5.792976]]}}], "superlattice": {"thicknesses_A": {"BaTiO₃": 22.1, "NaTa₀.₇₅Nb₀.₂₅O₃": 25.1}, "atoms_held": [1, 3, 6, 8, 11, 14, 17, 20, 23, 26, 29, 31, 34, 36, 39, 42, 45, 48, 51, 53, 56, 59, 63, 66, 70, 73, 76, 79, 82, 85, 89, 92, 95, 98, 102, 105, 108, 111, 115, 118], "structure_before_relaxing_A": {"symbols": ["O", "O", "O", "O", "O", "O", "O", "O", "O", "O", "O", "O", "O", "O", "O", "O", "O", "O", "O", "O", "O", "O", "O", "O", "O", "O", "O", "O", "O", "O", "O", "O", "O", "Ti", "Ti", "Ti", "Ti", "Ti", "Ti", "Ti", "Ti", "Ti", "Ti", "Ti", "Ba", "Ba", "Ba", "Ba", "Ba", "Ba", "Ba", "Ba", "Ba", "Ba", "Ba", "O", "O", "O", "O", "O", "O", "O", "O", "O", "O", "O", "O", "O", "O", "O", "O", "O", "O", "O", "O", "O", "O", "O", "O", "O", "O", "O", "O", "O", "O", "O", "O", "O", "O", "O", "O", "O", "O", "O", "Ta", "Ta", "Ta", "Ta", "Ta", "Ta", "Ta", "Ta", "Ta", "Ta", "Nb", "Nb", "Nb", "Na", "Na", "Na", "Na", "Na", "Na", "Na", "Na", "Na", "Na", "Na", "Na", "Na"], "cell": [[5.601, 0.0, 0.0], [0.0, 5.601, 0.0], [-0.002499, -0.004131, 47.227352]], "positions": [[1.397762, 1.396138, 47.227321], [1.400261, 1.400269, 8.037843], [1.400261, 1.400269, 16.075717], [4.200761, 1.400231, 8.037905], [4.200761, 1.400231, 16.075779], [1.39774, 4.196638, 47.227321], [1.400239, 4.200769, 8.037843], [1.400239, 4.200769, 16.075717], [4.200739, 4.200731, 8.037905], [4.200739, 4.200731, 16.075779], [1e-06, 5.3e-05, 2.009469], [1e-06, 5.3e-05, 10.047343], [1e-06, 5.3e-05, 18.085217], [2.800499, 2.800553, 2.009469], [2.800499, 2.800553, 10.047343], [2.800499, 2.800553, 18.085217], [1.400261, 1.400269, 4.018968], [1.400261, 1.400269, 12.056842], [1.400261, 1.400269, 20.094716], [4.200761, 1.400231, 4.018906], [4.200761, 1.400231, 12.05678], [4.200761, 1.400231, 20.094654], [1.400239, 4.200769, 4.018968], [1.400239, 4.200769, 12.056842], [1.400239, 4.200769, 20.094716], [4.200739, 4.200731, 4.018906], [4.200739, 4.200731, 12.05678], [4.200739, 4.200731, 20.094654], [-1e-06, -5.3e-05, 6.028406], [-1e-06, -5.3e-05, 14.06628], [2.800501, 2.800447, 6.028406], [2.800501, 2.800447, 14.06628], [2.800501, 2.800447, 22.104154], [0.0, -0.0, -0.0], [0.0, -0.0, 8.037874], [0.0, -0.0, 16.075748], [2.8005, 2.8005, 8.037874], [2.8005, 2.8005, 16.075748], [0.0, -0.0, 4.018937], [0.0, -0.0, 12.056811], [0.0, -0.0, 20.094685], [2.8005, 2.8005, 4.018937], [2.8005, 2.8005, 12.056811], [2.8005, 2.8005, 20.094685], [2.800479, 2.8e-05, 2.009469], [2.800479, 2.8e-05, 10.047343], [2.800479, 2.8e-05, 18.085217], [2.1e-05, 2.800528, 2.009469], [2.1e-05, 2.800528, 10.047343], [2.1e-05, 2.800528, 18.085217], [2.800521, -2.8e-05, 6.028406], [2.800521, -2.8e-05, 14.06628], [-2.1e-05, 2.800472, 6.028406], [-2.1e-05, 2.800472, 14.06628], [-2.1e-05, 2.800472, 22.104154], [1.334546, 1.465034, 23.760315], [1.333777, 1.463763, 31.49053], [1.333008, 1.462492, 39.220745], [4.134456, 1.3349, 24.313028], [4.133687, 1.333629, 32.043243], [4.132918, 1.332358, 39.773458], [4.134648, 1.335217, 0.276321], [1.46616, 4.265465, 23.760386], [1.465391, 4.264194, 31.490601], [1.464622, 4.262923, 39.220816], [4.26607, 4.135331, 24.313099], [4.265301, 4.13406, 32.043314], [4.264532, 4.132789, 39.773529], [4.266262, 4.135648, 0.276392], [0.394182, 0.028006, 25.968738], [0.393413, 0.026735, 33.698953], [0.392644, 0.025464, 41.429168], [2.405943, 2.82862, 25.969375], [2.405174, 2.827349, 33.69959], [2.404405, 2.826078, 41.429805], [1.32494, 1.469934, 28.17821], [1.324171, 1.468663, 35.908425], [1.323402, 1.467392, 43.63864], [4.129037, 1.325903, 27.625404], [4.128268, 1.324632, 35.355619], [4.127499, 1.323361, 43.085834], [1.47081, 4.273191, 28.178225], [1.470041, 4.27192, 35.90844], [1.469272, 4.270649, 43.638655], [4.274907, 4.12916, 27.625419], [4.274138, 4.127889, 35.355634], [4.273369, 4.126618, 43.085849], [5.206434, 5.572359, 22.104675], [5.205665, 5.571088, 29.83489], [5.204896, 5.569817, 37.565105], [5.204127, 5.568546, 45.29532], [3.193905, 2.770475, 29.834254], [3.193136, 2.769204, 37.564469], [3.192367, 2.767933, 45.294684], [-0.000192, -0.000317, 24.036707], [-0.000961, -0.001588, 31.766922], [-0.00173, -0.002859, 39.497137], [2.800308, 2.800183, 24.036707], [2.799539, 2.798912, 31.766922], [2.79877, 2.797641, 39.497137], [2.8005, 2.8005, 0.0], [-0.000576, -0.000953, 27.901814], [-0.001345, -0.002224, 35.632029], [-0.002114, -0.003495, 43.362244], [2.799924, 2.799547, 27.901814], [2.799155, 2.798276, 35.632029], [2.798386, 2.797005, 43.362244], [2.841202, 5.544343, 25.973691], [2.840433, 5.543072, 33.703906], [2.839664, 5.541801, 41.434121], [5.55691, 2.744607, 25.973946], [5.556141, 2.743336, 33.704161], [5.555372, 2.742065, 41.434376], [2.759414, 0.056022, 22.099722], [2.758645, 0.054751, 29.829937], [2.757876, 0.05348, 37.560152], [2.757107, 0.052209, 45.290367], [0.042937, 2.854488, 29.829683], [0.042168, 2.853217, 37.559898], [0.041399, 2.851946, 45.290113]]}, "structure_after_relaxing_A": {"symbols": ["O", "O", "O", "O", "O", "O", "O", "O", "O", "O", "O", "O", "O", "O", "O", "O", "O", "O", "O", "O", "O", "O", "O", "O", "O", "O", "O", "O", "O", "O", "O", "O", "O", "Ti", "Ti", "Ti", "Ti", "Ti", "Ti", "Ti", "Ti", "Ti", "Ti", "Ti", "Ba", "Ba", "Ba", "Ba", "Ba", "Ba", "Ba", "Ba", "Ba", "Ba", "Ba", "O", "O", "O", "O", "O", "O", "O", "O", "O", "O", "O", "O", "O", "O", "O", "O", "O", "O", "O", "O", "O", "O", "O", "O", "O", "O", "O", "O", "O", "O", "O", "O", "O", "O", "O", "O", "O", "O", "O", "Ta", "Ta", "Ta", "Ta", "Ta", "Ta", "Ta", "Ta", "Ta", "Ta", "Nb", "Nb", "Nb", "Na", "Na", "Na", "Na", "Na", "Na", "Na", "Na", "Na", "Na", "Na", "Na", "Na"], "cell": [[5.601, 0.0, 0.0], [0.0, 5.601, 0.0], [-0.002499, -0.004131, 47.227352]], "positions": [[1.41488, 1.387411, 47.142483], [1.400261, 1.400269, 8.037843], [1.445291, 1.411698, 16.067016], [4.200761, 1.400231, 8.037905], [4.246877, 1.390945, 16.07454], [1.42285, 4.198591, 47.135351], [1.400239, 4.200769, 8.037843], [1.445786, 4.192103, 16.064403], [4.200739, 4.200731, 8.037905], [4.246896, 4.212114, 16.072583], [0.050074, -0.006035, 2.071687], [1e-06, 5.3e-05, 10.047343], [0.012742, -0.001919, 18.077036], [2.771578, 2.795172, 1.983149], [2.800499, 2.800553, 10.047343], [2.784741, 2.806305, 18.072771], [1.446282, 1.415773, 4.043622], [1.400261, 1.400269, 12.056842], [1.357093, 1.38421, 20.095766], [4.233472, 1.392338, 4.018664], [4.200761, 1.400231, 12.05678], [4.160158, 1.425681, 20.037979], [1.446764, 4.17889, 4.043267], [1.400239, 4.200769, 12.056842], [1.353421, 4.226134, 20.113431], [4.233562, 4.204458, 4.01905], [4.200739, 4.200731, 12.05678], [4.148138, 4.188264, 20.061329], [0.00499, -0.001626, 6.060975], [-1e-06, -5.3e-05, 14.06628], [2.813086, 2.798826, 6.02916], [2.800501, 2.800447, 14.06628], [2.87118, 2.760684, 22.08871], [-0.113886, 0.006887, -0.094344], [0.0, -0.0, 8.037874], [-0.070516, 0.001058, 16.067266], [2.8005, 2.8005, 8.037874], [2.726791, 2.801962, 16.065666], [-0.080935, -0.003383, 3.982761], [0.0, 0.0, 12.056811], [0.099285, 0.008442, 20.068304], [2.719198, 2.796707, 4.074794], [2.8005, 2.8005, 12.056811], [2.909181, 2.799135, 20.058128], [2.766055, -0.001129, 2.028452], [2.800479, 2.8e-05, 10.047343], [2.809357, 0.001019, 18.089692], [-0.023443, 2.798106, 2.034809], [2.1e-05, 2.800528, 10.047343], [0.008201, 2.804506, 18.065843], [2.789083, -0.001591, 6.043884], [2.800521, -2.8e-05, 14.06628], [-0.014887, 2.799408, 6.043907], [-2.1e-05, 2.800472, 14.06628], [0.032833, 2.812252, 21.973931], [1.271739, 1.549516, 23.993079], [1.333777, 1.463763, 31.49053], [1.290673, 1.513838, 39.212493], [4.105155, 1.317249, 24.220537], [4.133687, 1.333629, 32.043243], [4.081036, 1.293455, 39.756785], [4.231333, 1.376674, 0.103492], [1.544693, 4.3578, 23.845733], [1.465391, 4.264194, 31.490601], [1.506402, 4.316364, 39.228208], [4.337789, 4.089678, 24.191278], [4.265301, 4.13406, 32.043314], [4.315008, 4.092459, 39.766261], [4.236602, 4.197817, 0.100449], [0.280052, -0.012088, 25.992662], [0.393413, 0.026735, 33.698953], [0.377555, 0.091977, 41.419055], [2.486175, 2.937981, 25.983055], [2.405174, 2.827349, 33.69959], [2.436598, 2.859861, 41.411174], [1.22611, 1.568486, 28.127932], [1.324171, 1.468663, 35.908425], [1.204082, 1.607253, 43.582337], [4.022015, 1.227276, 27.643217], [4.128268, 1.324632, 35.355619], [4.021608, 1.220319, 43.114576], [1.556907, 4.37101, 28.19517], [1.470041, 4.27192, 35.90844], [1.595025, 4.40515, 43.559107], [4.37587, 4.025319, 27.695727], [4.274138, 4.127889, 35.355634], [4.3873, 4.028013, 43.112256], [5.437226, 5.634699, 22.078468], [5.200623, 5.572851, 29.842917], [5.204896, 5.569817, 37.565105], [5.38297, 5.572027, 45.28048], [3.174349, 2.744972, 29.842711], [3.193136, 2.769204, 37.564469], [3.097026, 2.754229, 45.271256], [0.069084, -0.021427, 24.032623], [-0.000961, -0.001588, 31.766922], [-0.024025, -0.078881, 39.497903], [2.84077, 2.771312, 24.044101], [2.799539, 2.798912, 31.766922], [2.768765, 2.724483, 39.477547], [2.747414, 2.808481, -0.045504], [0.135773, 0.00093, 27.943419], [-0.001345, -0.002224, 35.632029], [-0.141589, -0.022169, 43.321123], [2.953318, 2.771286, 27.886149], [2.799155, 2.798276, 35.632029], [2.62889, 2.820076, 43.353726], [2.895157, 5.457749, 25.954988], [2.840433, 5.543072, 33.703906], [2.761816, 5.476048, 41.4127], [5.693667, 2.726607, 26.018517], [5.556141, 2.743336, 33.704161], [5.48329, 2.633234, 41.422741], [2.903939, -0.014676, 21.811444], [2.821793, 0.062183, 29.857491], [2.757876, 0.05348, 37.560152], [2.651943, 0.087489, 45.320711], [0.090106, 2.88644, 29.837474], [0.042168, 2.853217, 37.559898], [-0.117921, 2.834868, 45.320347]]}}, "run_times": ["r²SCAN relaxation of a strained layer in the DFT code, 4 runs (20 atoms): 22 to 65 s each on 16 vCPUs (AMD EPYC, Intel Xeon).", "r²SCAN bands and permittivity of a strained layer in the DFT code, 2 runs (20 atoms): 47 to 188 s each on 16 vCPUs (AMD EPYC, Intel Xeon).", "r²SCAN, HSE06, dielectric-dependent hybrid and spin–orbit levels of a strained layer in the DFT code, 2 runs (20 atoms): 85 to 140 s each on 16 vCPUs (AMD EPYC).", "r²SCAN relaxation of the superlattice (120 atoms): 364 s on 16 vCPUs (AMD EPYC)."]}